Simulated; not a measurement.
{"material": "P-6m2 MoP(10-10) on Pnma Co₂Si(100)", "family": "joints between two conductors", "design": {"substrate": "Co2Si", "film": "MoP", "fit": 1}, "method": "One abrupt interface between two stoichiometric slabs in vacuum, at 0 K, with the film strained to the substrate. Indices are on the axes of each space group's standard setting. Each crystal was relaxed beforehand in r²SCAN+rVV10 in VASP. The learned potential PET-MAD ranked its faces and endings, and with D3 chose the arrangement, and but for magnetic metals and some other magnets set the film's thinning and inner displacements and each slab's far face, which DFT holds as they are. r²SCAN+rVV10 in our DFT code (PAW, 480 eV, dipole correction) relaxed up to 6 Å on each side of the interface, and the same atoms of each slab alone, for up to three pairs of endings. The values are those of the pair with the highest work of separation less the cost of its two cuts, which is the potential's less what the bare slabs gain in DFT.", "check_against_measurements": {"summary": "The works were compared with published values for 30 pairs. The 6 pairs of solid elements, whose values rest on estimated surface energies, were 0.27 J/m² off (root mean square), but the 24 of a metal on a carbide, nitride or boride, mostly measured as liquid drops and then raised by 28% (the median by which the solid metals' calculated surface energies exceed their liquids' measured surface tensions), were 1.3 J/m² too high on average, and their differences hardly beat predicting none (1.15 against 1.26 J/m²). The work functions of 41 faces, nearly all of elements, were 0.31 eV off, and 0.11 eV too low on average. Works between other compounds, and the distance, are unchecked. About a fifth of the library was added after this comparison: most of its magnets, ordered alloys and semimetals, every crystal of over 24 atoms, and those with Pr, Nd or a noble gas.", "properties": {"work of separation": {"bar": "missed, with an error in a change of 1.18 J/m², against a bar of 0.45 and 1.44 for predicting no change", "least_change_taken_as_resolved": "1.45 J/m²"}, "contact potential": {"bar": "missed, with an error in a change of 0.41 eV, against a bar of 0.30 and 0.82 for predicting no change", "least_change_taken_as_resolved": "0.45 eV"}}}, "warnings": ["Co₂Si is taken to have no magnetic order, and so has no spin here, whether or not r²SCAN would give it a moment.", "Nothing tests how far the two crystals would react in time, or whether this interface could be grown. Other faces, endings or oxygen contents can give very different values."], "substrate": {"formula": "Co2Si", "space_group": "Pnma", "lattice_lengths_A": [4.798, 3.659, 6.982], "face": "(100)", "cells_in_the_ending": 1, "outer_planes_before_relaxing": "Co, Co at 0.4 Å, CoSi at 1.1 Å, CoSi at 1.7 Å", "on_the_relaxed_bare_face": "each element's outermost atom lies at a depth of 0.0 Å for Co and 0.8 Å for Si", "bare_work_function_eV": 4.06}, "film": {"formula": "MoP", "space_group": "P-6m2", "lattice_lengths_A": [3.229, 3.229, 3.18], "face": "(10-10)", "cells_in_the_ending": 1, "outer_planes_before_relaxing": "P, Mo at 0.9 Å, P at 2.8 Å", "on_the_relaxed_bare_face": "each element's outermost atom lies at a depth of 0.0 Å for P and 1.0 Å for Mo", "note": "The lattice lengths are the unstrained crystal's, and the bare levels the strained film's.", "bare_work_function_eV": 5.42}, "fit": "5 cells of MoP(10-10) on 2 of Co₂Si(100), with [1-21-6] along [001], in 51.1 Å² and 110 atoms; the film is strained by +1.8% and −2.2% in the plane and +0.3% along its normal", "values": {"work_of_separation_J_per_m2": 4.34, "shortest_distance_across_A": 2.11, "contact_potential_eV": 1.36}, "standard_errors": {}, "definitions": {"work_of_separation_J_per_m2": "The energy to part the interface into two relaxed slabs, with the film still strained.", "shortest_distance_across_A": "The shortest distance between an atom of the substrate and one of the film.", "contact_potential_eV": "The film's work function less the substrate's, on the bare faces that join."}, "search": ["the learned potential PET-MAD, with D3's dispersion, relaxed 30 placings of 3 pairs of endings, and has a work of separation of 4.63 J/m² for this one", "Co₂Si ends, before relaxing and in one cell of its face, in Co, Co at 0.4 Å, CoSi at 1.1 Å, CoSi at 1.7 Å", "MoP ends, before relaxing and in one cell of its face, in P, Mo at 0.9 Å, P at 2.8 Å"], "other_endings": ["in the same DFT with Co₂Si ending in Co, CoSi at 0.7 Å, CoSi at 1.3 Å, Co at 2.0 Å, which ranks 0.48 J/m² behind: contact potential +1.02 eV and work of separation 3.74 J/m², with a bare work function of 4.40 eV for Co₂Si and P–Co nearest across (its joined cell's furthest atom, of Co, moved 0.64 Å)", "in the same DFT with Co₂Si ending in CoSi, CoSi at 0.7 Å, Co at 1.4 Å, Co at 1.8 Å, which ranks 1.36 J/m² behind: contact potential +0.65 eV and work of separation 2.99 J/m², with a bare work function of 4.77 eV for Co₂Si and P–Co nearest across (its joined cell's furthest atom, of Co, moved 0.82 Å)"], "bonding": "shortest distance across 2.11 Å (P–Co, the film's atom first); contacts within 1.17 times their covalent radii and 0.7 Å of both atoms' shortest: P–Co 23.5 per nm² at 2.11–2.62 Å, Mo–Co 7.8 per nm² at 2.44–2.81 Å", "structure": {"cell_A": [[0.0, 6.982, 0.0], [-7.319, 0.0, 0.0], [0.0, 0.0, 38.4]], "symbols": "Co Si Si Co Co Co Co Si Si Co Co Co Co Si Si Co Co Co Co Si Si Co Co Co Co Si Si Co Co Co Co Si Si Co Co Co Co Si Si Co Co Co Co Si Si Co Co Co Co Si Si Co Co Co Co Si Si Co Co Co Mo P Mo P Mo P Mo P Mo P Mo P Mo P Mo P Mo P Mo P Mo P Mo P Mo P Mo P Mo P Mo P Mo P Mo P Mo P Mo P Mo P Mo P Mo P Mo P Mo P", "substrate_atoms": 60, "positions_from_the_learned_potential_A": [[-2.75, 0.48, 7.03], [-2.74, 2.72, 7.16], [-0.92, 6.29, 7.62], [-0.91, 3.94, 7.77], [-0.92, 1.61, 8.27], [-2.75, 5.4, 8.61], [-2.74, 3.04, 9.38], [-2.74, 0.7, 9.37], [-0.91, 4.23, 9.98], [-0.92, 6.54, 10.02], [-0.91, 1.94, 10.69], [-2.74, 5.04, 11.05], [-2.75, 0.45, 11.67], [-2.74, 2.75, 11.82], [-0.91, 6.24, 12.3], [-0.91, 3.94, 12.43], [-0.93, 1.53, 13.07], [-2.74, 5.46, 13.41], [-2.75, 3.05, 14.08], [-2.74, 0.77, 14.26], [-0.92, 4.21, 14.69], [-0.92, 6.54, 14.77], [-0.92, 1.97, 15.5], [-2.74, 5.01, 15.79], [-2.72, 0.48, 16.59], [-2.76, 2.75, 16.65], [-0.89, 6.2, 16.97], [-0.95, 3.9, 17.27], [-0.74, 1.46, 17.9], [-2.75, 5.47, 18.09], [-6.41, 0.48, 7.03], [-6.4, 2.72, 7.16], [-4.58, 6.29, 7.62], [-4.57, 3.94, 7.77], [-4.57, 1.61, 8.27], [-6.4, 5.4, 8.61], [-6.4, 3.04, 9.38], [-6.4, 0.7, 9.37], [-4.57, 4.23, 9.98], [-4.58, 6.54, 10.02], [-4.57, 1.94, 10.69], [-6.4, 5.04, 11.05], [-6.4, 0.45, 11.67], [-6.4, 2.75, 11.82], [-4.57, 6.24, 12.3], [-4.57, 3.94, 12.43], [-4.56, 1.53, 13.08], [-6.4, 5.44, 13.42], [-6.4, 3.03, 14.09], [-6.4, 0.73, 14.15], [-4.58, 4.21, 14.71], [-4.57, 6.54, 14.75], [-4.57, 1.96, 15.51], [-6.42, 4.97, 15.81], [-6.4, 0.45, 16.38], [-6.41, 2.74, 16.7], [-4.59, 6.23, 16.95], [-4.56, 3.93, 17.25], [-4.68, 1.44, 17.95], [-6.38, 5.49, 18.14], [-2.52, 5.59, 31.37], [-1.78, 3.49, 30.65], [-1.06, 4.89, 28.75], [-0.33, 2.8, 27.82], [-2.52, 5.59, 25.95], [-1.79, 3.49, 25.01], [-1.06, 4.9, 23.16], [-0.33, 2.8, 22.25], [-6.9, 4.17, 20.42], [-1.74, 3.59, 19.3], [-5.44, 0.0, 31.37], [-4.71, 4.89, 30.65], [-3.98, 6.29, 28.75], [-3.25, 4.19, 27.82], [-5.45, 0.0, 25.95], [-4.72, 4.89, 25.01], [-3.99, 6.29, 23.14], [-3.28, 4.17, 22.21], [-2.53, 5.63, 20.5], [-4.66, 4.82, 19.32], [-1.05, 1.4, 31.37], [-0.32, 6.29, 30.65], [-6.91, 0.7, 28.75], [-6.18, 5.59, 27.82], [-1.06, 1.4, 25.95], [-0.33, 6.29, 25.01], [-6.89, 0.7, 23.15], [-6.18, 5.58, 22.22], [-5.4, 6.94, 20.41], [-0.36, 6.36, 19.54], [-3.98, 2.8, 31.37], [-3.25, 0.7, 30.65], [-2.52, 2.1, 28.75], [-1.79, 0.0, 27.82], [-3.99, 2.8, 25.95], [-3.25, 0.7, 25.01], [-2.53, 2.11, 23.16], [-1.79, 0.03, 22.27], [-1.11, 1.44, 20.44], [-3.03, 0.64, 19.06], [-6.91, 4.19, 31.37], [-6.18, 2.1, 30.65], [-5.45, 3.49, 28.75], [-4.72, 1.4, 27.82], [-6.91, 4.19, 25.95], [-6.18, 2.1, 25.01], [-5.45, 3.49, 23.14], [-4.7, 1.41, 22.17], [-3.94, 2.75, 20.31], [-6.27, 2.01, 19.35]], "relaxed_positions_A": [[-2.75, 0.48, 7.03], [-2.74, 2.72, 7.16], [-0.92, 6.29, 7.62], [-0.91, 3.94, 7.77], [-0.92, 1.61, 8.27], [-2.75, 5.4, 8.61], [-2.74, 3.04, 9.38], [-2.74, 0.7, 9.37], [-0.91, 4.23, 9.98], [-0.92, 6.54, 10.02], [-0.91, 1.94, 10.69], [-2.74, 5.04, 11.05], [-2.75, 0.45, 11.67], [-2.74, 2.75, 11.82], [-0.91, 6.24, 12.3], [-0.91, 3.94, 12.43], [-0.93, 1.52, 13.08], [-2.74, 5.47, 13.44], [-2.75, 3.04, 14.08], [-2.75, 0.77, 14.3], [-0.93, 4.22, 14.69], [-0.91, 6.54, 14.79], [-0.92, 1.99, 15.51], [-2.75, 5.03, 15.79], [-2.72, 0.48, 16.62], [-2.78, 2.75, 16.65], [-0.88, 6.22, 17.02], [-0.97, 3.92, 17.23], [-0.74, 1.51, 17.92], [-2.74, 5.43, 18.1], [-6.41, 0.48, 7.03], [-6.4, 2.72, 7.16], [-4.58, 6.29, 7.62], [-4.57, 3.94, 7.77], [-4.57, 1.61, 8.27], [-6.4, 5.4, 8.61], [-6.4, 3.04, 9.38], [-6.4, 0.7, 9.37], [-4.57, 4.23, 9.98], [-4.58, 6.54, 10.02], [-4.57, 1.94, 10.69], [-6.4, 5.04, 11.05], [-6.4, 0.45, 11.67], [-6.4, 2.75, 11.82], [-4.57, 6.24, 12.3], [-4.57, 3.94, 12.43], [-4.56, 1.52, 13.08], [-6.41, 5.45, 13.45], [-6.41, 3.04, 14.09], [-6.41, 0.76, 14.18], [-4.58, 4.22, 14.71], [-4.58, 6.54, 14.77], [-4.6, 1.98, 15.52], [-6.43, 5.0, 15.82], [-6.41, 0.46, 16.41], [-6.4, 2.76, 16.77], [-4.6, 6.25, 16.99], [-4.56, 3.95, 17.21], [-4.65, 1.43, 17.97], [-6.38, 5.4, 18.15], [-2.47, 5.55, 31.44], [-1.74, 3.45, 30.73], [-1.01, 4.85, 28.82], [-0.28, 2.75, 27.89], [-2.48, 5.55, 26.02], [-1.75, 3.45, 25.09], [-1.02, 4.85, 23.23], [-0.29, 2.75, 22.32], [-6.86, 4.15, 20.48], [-1.67, 3.54, 19.3], [-5.4, -0.04, 31.44], [-4.67, 4.85, 30.73], [-3.94, 6.24, 28.82], [-3.21, 4.15, 27.89], [-5.41, -0.04, 26.02], [-4.68, 4.85, 25.09], [-3.95, 6.25, 23.21], [-3.22, 4.14, 22.28], [-2.5, 5.57, 20.53], [-4.64, 4.76, 19.35], [-1.01, 1.36, 31.44], [-0.28, 6.24, 30.73], [-6.87, 0.66, 28.82], [-6.14, 5.55, 27.89], [-1.02, 1.36, 26.02], [-0.28, 6.24, 25.09], [-6.85, 0.66, 23.21], [-6.14, 5.53, 22.28], [-5.38, 6.9, 20.41], [-0.33, 6.31, 19.57], [-3.94, 2.75, 31.44], [-3.21, 0.66, 30.73], [-2.48, 2.06, 28.82], [-1.75, -0.04, 27.89], [-3.94, 2.75, 26.02], [-3.21, 0.66, 25.09], [-2.5, 2.07, 23.23], [-1.75, -0.01, 22.33], [-1.07, 1.41, 20.47], [-3.04, 0.59, 19.15], [-6.86, 4.15, 31.44], [-6.13, 2.05, 30.73], [-5.4, 3.45, 28.82], [-4.67, 1.36, 27.89], [-6.87, 4.15, 26.02], [-6.14, 2.05, 25.09], [-5.4, 3.44, 23.22], [-4.66, 1.37, 22.23], [-3.91, 2.7, 20.37], [-6.23, 1.99, 19.37]], "largest_force_eV_per_A": 0.028}, "notes_on_the_results": {"warnings": ["Co₂Si relaxed to a volume 6% under that of the measured structure from which it started."]}, "run_times": ["structure search with the learned potential PET-MAD and D3 (110 atoms): 312 s on 16 vCPUs (AMD EPYC).", "r²SCAN+rVV10 relaxation of a slab in our DFT code, 7 runs (50 to 110 atoms): 35 to 184 s each on 16 vCPUs (AMD EPYC).", "r²SCAN+rVV10 single point of a slab in our DFT code, 7 runs (50 to 110 atoms): 44 to 326 s each on 16 vCPUs (AMD EPYC)."]}